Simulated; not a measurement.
{"formula": "Cr2MnAl", "space_group": "Immm", "property": "Bader charges", "method": {"name": "r²SCAN, with Bader's analysis of the density", "program": "our DFT code", "known_error": "In our tests on over 100 crystals, our DFT code's and VASP's mean charges of an element differed by 0.01 e in the median, and by about 0.3 e at most, in perchlorates, where our DFT code's match a calculation with all the electrons."}, "notes": ["A Bader charge is not an oxidation state: in a salt it's usually smaller, and in an alloy it also counts how the atoms share the space.", "Our own script averages the atoms' charges, and gives any maximum of the density on a bond between two like atoms of a non-metal or metalloid to those atoms.", "Electrons between the atoms, as in an electride, count as an atom's unless the density has a maximum there.", "The remaining notes are on the crystal's structure and ground state.", "r²SCAN puts the magnetic metals Cr, Fe and Co too low in energy beside many of their compounds, so one that has been made can seem unstable, most of all where that element is among its competing phases.", "r²SCAN can give a metal moments that are too large, or that the real one lacks, and can choose the wrong order.", "r²SCAN's large moments on Cr made several metals' volumes over 5% too large in our tests."], "structure": {"cell": {"a": 3.041, "b": 4.25, "c": 8.615}, "sites": [["Cr", "4i", 0, 0, 0.2419], ["Mn", "2b", 0, 0.5, 0.5], ["Al", "2d", 0.5, 0, 0.5]], "relaxed_in": "r²SCAN", "starting_structure": "a calculated one from the Alexandria database"}, "values": {"mean_charges_e": {"Cr": 0.0, "Mn": -0.35, "Al": 0.34}, "mean_basin_volumes_Å3": {"Cr": 14.0, "Mn": 14.9, "Al": 12.8}}, "ground_state": {"method": "r²SCAN", "program": "our DFT code", "energy_above_hull_meV_per_atom": 45, "magnetic_order": "antiferromagnetic"}, "run_times": {"this_property": ["Our DFT code, r²SCAN single point with Bader charges (8 atoms, 792 k-points, spin-polarised): 24 s on 16 vCPUs (AMD EPYC)."]}}